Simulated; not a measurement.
{"what": "The passage of one Al atom through monolayer 1H-NbS₂ with no defect.", "series": ["Metals through monolayer 1H-NbS₂ with no defect (the metal changes)", "Al through openings in monolayer 1H-NbS₂ (the opening changes)", "Al through sheets with no defect (the sheet changes)"], "method": "Plane-wave PAW DFT in our DFT code, with a smooth cutoff about 330 eV, Gaussian smearing of 0.1 eV, a dipole correction and a search for lower electronic states at each minimum and top. Structures, and every value that names no other method, are from rev-vdW-DF2 on a shifted 2×2 k-mesh, at its own lattice constant. The values of r²SCAN+rVV10, RPBE are single points at those structures, and not their own minima or saddles. RPBE has no dispersion. In our tests r²SCAN+rVV10 made cells of this sheet magnetic with no guest, which is probably false and makes that method's values noisy. Each value under energies includes the change that rev-vdW-DF2 gave on a shifted 4×4 k-mesh. The periodic cell is neutral, with one guest, and the sheet free-standing, with no substrate, metal film or field. Energies are static, with no zero-point or thermal terms, and with collinear spin and no spin–orbit coupling.", "search": "The learned potential PET-MAD-S 1.6 proposed the structures: it dropped the atom on up to ten spots of each face (or of one, where they're alike) and put it at 16 random places in the sheet, all within 2.5 Å of the cell's middle, and relaxed 15 ways through, of which 3 had their minima relaxed in DFT. The minima and tops given here were then relaxed in rev-vdW-DF2, with every atom free and the cell fixed, the tops by a climbing elastic band. The atom was also dropped on any of the usual sites that those lacked in rev-vdW-DF2 itself. The path is the lowest over all those hops, which may be joined through copies by symmetry. Hops that looked far lower than the highest weren't climbed. No path was tried on which the atom stays behind in place of one of the sheet's, so a lower route may exist. The landings and the path were chosen on the coarser k-mesh. In choosing the deepest minimum, one more within 0.15 eV of the lowest was also compared on the finer one.", "lab_check": "The barriers are unchecked, as we found no measured one for a metal's passage through a known opening. Against related measurements, mostly on supported sheets or bulk crystals, r²SCAN+rVV10 missed two of our marks. Taking a top under the free atom's energy plus 0.3 eV as passable, it gave 4 of 5 reported outcomes (3 of them inferred with DFT's help), but not the only one that was blocked, Au at bilayer silica. For K on graphene it gave a binding 46% (0.46 eV) stronger, and a height just over 7% lower, than those on graphite, against marks of 25% and 7%. It met our marks on 6 bond lengths in graphene's holes (1.2% off on average; 4 are EXAFS fits of N-doped carbon powders) and on adatoms' sites and magnetism (5 of 6 right, but not Co's site).", "known_errors": "The search can miss a lower path or minimum. A second one, with other random starts and twice the effort, moved 5 of 58 random cases' barriers by over 0.1 eV: one down by 0.4 eV (53%), and four up by 8 to 14%. Another learned potential led DFT to a barrier over 0.1 eV lower in 2 of 27 (by 4 to 5%), and to such a deeper minimum in 1 of 28 (by 7% of its binding). Cells about twice as large moved 10 barriers by 0.05 eV on average (1.5% of their mean, but 45% of the smallest), and their binding energies by up to 7%, though the cases that depend most on the k-mesh weren't among them. In 4 cases VASP, on the same structures, differed by up to 0.02 eV in the barrier (at most 8%) and up to 0.13 eV in the binding energy (29% of that one).", "definitions": "A minimum counts if the guest has pulled none of the sheet's atoms from its place, or else only where no other was found. A landing is the lowest such one that an atom dropped from that side relaxed into, which can lie within the sheet, or at which the proposed paths stopped at over 2.1 Å from the middle on that side, if the way from there has the same top. A barrier is the path's top over that landing, so it leaves out the energy to get away again afterwards. The binding energy is the free atom's and the empty sheet's, less that of the deepest minimum that counts, which needn't lie on the path. A height is over the sheet's middle plane, as that lies about the atom. The solid metal is fcc Al.", "empty_sheet": {"cell": "Nb16S32", "unstrained_lattice_constant_A": 3.332, "faces_are_alike": true, "widest_straight_channel_radius_to_the_nuclei_A": 1.91, "cell_moment_muB": {"rev-vdW-DF2": 0.0, "r²SCAN+rVV10": 0.0, "RPBE": 0.03}, "work_function_of_the_upper_face_eV": 6.26}, "free_atom_moment_muB": {"rev-vdW-DF2": 1.0, "r²SCAN+rVV10": 1.0, "RPBE": 1.0}, "energies": {"barrier_from_above_eV": {"rev-vdW-DF2": 2.92, "r²SCAN+rVV10": 3.16, "RPBE": 2.75}, "binding_energy_eV": {"rev-vdW-DF2": 3.83, "r²SCAN+rVV10": 3.76, "RPBE": 3.29}, "top_over_the_free_atom_eV": {"rev-vdW-DF2": -0.9, "r²SCAN+rVV10": -0.6, "RPBE": -0.54}, "deepest_minimum_over_the_solid_metal_eV": {"rev-vdW-DF2": -0.48}, "top_over_the_solid_metal_eV": {"rev-vdW-DF2": 2.44}}, "agreement": {"barrier_from_above": "The 3 functionals span 0.41 eV (14% of rev-vdW-DF2's value), and agree on the sign.", "binding_energy": "The 3 functionals span 0.54 eV (14% of rev-vdW-DF2's value), and agree on the sign.", "top_over_the_free_atom": "The 3 functionals span 0.36 eV (40% of rev-vdW-DF2's value), and agree on the sign."}, "rates": {"about": "log₁₀ of the passages a second of an atom at the upper landing, by Arrhenius's law with an assumed, and not calculated, attempt frequency of 10¹³ per second. It leaves out getting away on the far side, and the atom's leaving by easier ways.", "at_100_C": {"rev-vdW-DF2": -26.4, "r²SCAN+rVV10": -29.7, "RPBE": -24.1, "spread_in_decades": 5.5}, "at_400_C": {"rev-vdW-DF2": -8.9, "r²SCAN+rVV10": -10.7, "RPBE": -7.6, "spread_in_decades": 3.1}}, "landing_from_above": {"height_A": 2.9, "nearest_neighbours_A": {"S": [2.33, 2.33, 2.34], "Nb": [2.96]}, "guest_hirshfeld_moment_muB": 0.55, "guest_bader_charge_e": 1.54, "largest_move_of_a_sheet_atom_A": 0.09, "cell_moment_muB": {"rev-vdW-DF2": 1.01, "r²SCAN+rVV10": 0.86, "RPBE": 0.99}, "work_function_of_the_upper_face_eV": 5.73}, "top_of_the_path": {"height_A": 0.04, "nearest_neighbours_A": {"S": [2.23, 2.25, 2.38, 2.43], "Nb": [2.72, 2.81, 2.84]}, "guest_hirshfeld_moment_muB": 0.0, "guest_bader_charge_e": 2.13, "sheet_bonds_opened": ["Nb–S from 2.47 to 3.37 Å", "Nb–S from 2.49 to 4.33 Å", "Nb–S from 2.49 to 4.22 Å"], "largest_move_of_a_sheet_atom_A": 1.67, "cell_moment_muB": {"rev-vdW-DF2": 0.0, "r²SCAN+rVV10": 1.82, "RPBE": 0.0}, "work_function_of_the_upper_face_eV": 5.85, "energy_of_bending_the_sheet_alone_eV": 5.07}, "path": {"about": "From above to below, in rev-vdW-DF2, without the finer mesh. Energies count from the landing from above, and the images' include the smearing's entropy.", "steps": [{"minimum_eV": 0.0, "height_A": 2.9, "nearest_neighbours_A": {"S": [2.33, 2.33, 2.34], "Nb": [2.96]}}, {"hop": "climbed", "top_eV": 0.38, "images_height_A": [2.9, 3.33, 3.37, 2.95, 2.18], "images_eV": [0.0, 0.22, 0.37, 0.16, 0.09], "images_cell_moment_muB": [1.0, 0.0, 0.0, 0.5, 0.0]}, {"minimum_eV": 0.1, "height_A": 2.18, "nearest_neighbours_A": {"S": [2.15, 2.15, 2.15], "Nb": [2.96, 2.96, 2.96]}}, {"hop": "climbed", "top_eV": 2.92, "images_height_A": [2.18, 2.48, 2.53, 2.51, 2.66, 1.93, 1.55, 1.59, 1.96], "images_eV": [0.09, 1.06, 2.68, 2.79, 2.74, 2.93, 2.37, 1.46, 0.79], "images_cell_moment_muB": [0, 0, 0, 0, 0, 0, 0, 0, 0], "its_dips_relaxed": [{"minimum_eV": 2.72, "height_A": 2.67, "nearest_neighbours_A": {"S": [2.16, 2.21, 2.24], "Nb": [3.04]}}]}, {"minimum_eV": 0.8, "height_A": 1.96, "nearest_neighbours_A": {"S": [2.13, 2.22, 2.23], "Nb": [2.79]}}, {"hop": "a copy of another by symmetry", "top_eV": 2.98, "images_height_A": [1.97, 0.72, 0.04, -0.1, -0.6, -1.67, -2.66, -3.37, -2.18], "images_eV": [0.79, 2.01, 2.98, 2.96, 2.31, 0.87, 0.56, 0.37, 0.09], "images_cell_moment_muB": [0, 0, 0, 0, 0, 0, 0, 0, 0]}, {"minimum_eV": 0.1, "height_A": -2.18, "nearest_neighbours_A": {"S": [2.15, 2.15, 2.15], "Nb": [2.96, 2.96, 2.96]}}, {"hop": "a copy of another by symmetry", "top_eV": 0.38, "images_height_A": [-2.18, -2.95, -3.37, -3.33, -2.9], "images_eV": [0.09, 0.16, 0.37, 0.22, 0.0], "images_cell_moment_muB": [0.0, 0.5, 0.0, 0.0, 1.0]}, {"minimum_eV": 0.0, "height_A": -2.9, "nearest_neighbours_A": {"S": [2.33, 2.33, 2.34], "Nb": [2.96]}}], "higher_paths_tops_eV": [3.18, 3.19]}, "structures": {"about": "Cartesian positions in Å, from rev-vdW-DF2, of the guest and of 24 of the sheet's atoms about its way.", "cell": [[13.329, 0.0, 0.0], [-6.664, 11.543, 0.0], [0.0, 0.0, 17.0]], "empty": ["Nb 0.02 1.92 0.00", "S 1.66 0.96 1.58", "S 1.66 0.96 -1.58", "Nb -1.67 4.81 0.00", "S -0.01 3.85 1.56", "S -0.01 3.85 -1.56", "Nb 1.66 -0.95 0.00", "S 3.32 -1.92 1.56", "S 3.32 -1.92 -1.56", "Nb 3.31 1.93 0.00", "Nb 1.68 4.79 0.00", "S -5.00 0.96 1.58", "S -5.00 0.96 -1.58", "S -3.34 -1.92 1.56", "S -3.34 -1.92 -1.56", "Nb -3.35 1.93 0.00", "S -1.67 0.96 1.55", "S -1.67 0.96 -1.55", "S -3.33 3.85 1.58", "S -3.33 3.85 -1.58", "Nb -0.02 -3.84 0.00", "Nb -1.66 -0.98 0.00", "S 0.00 -1.92 1.57", "S 0.00 -1.92 -1.57"], "landing_from_above": ["Al 0.00 1.93 2.87", "Nb 0.00 1.92 -0.08", "S 1.68 0.96 1.57", "S 1.69 0.95 -1.55", "Nb -1.73 4.81 0.00", "S 0.00 3.86 1.57", "S 0.00 3.88 -1.54", "Nb 1.64 -1.01 -0.01", "S 3.33 -1.92 1.55", "S 3.33 -1.92 -1.55", "Nb 3.36 1.97 -0.01", "Nb 1.73 4.81 0.00", "S -4.99 0.96 1.57", "S -4.99 0.96 -1.57", "S -3.33 -1.92 1.56", "S -3.34 -1.92 -1.56", "Nb -3.37 1.98 0.00", "S -1.68 0.96 1.57", "S -1.70 0.95 -1.54", "S -3.34 3.85 1.60", "S -3.34 3.85 -1.60", "Nb -0.01 -3.83 0.01", "Nb -1.63 -1.01 0.00", "S 0.00 -1.94 1.60", "S 0.00 -1.93 -1.59"], "top_of_the_path": ["Al -0.36 0.53 0.00", "Nb 0.61 2.65 -1.39", "S 1.54 0.96 1.37", "S 1.89 0.68 -1.79", "Nb -1.75 4.92 -0.37", "S -0.05 3.59 0.78", "S 0.02 4.64 -2.33", "Nb 1.90 -1.12 0.16", "S 3.48 -2.04 1.69", "S 3.36 -1.99 -1.52", "Nb 3.35 1.91 -0.11", "Nb 1.75 4.91 -0.19", "S -5.02 1.07 1.61", "S -5.00 0.86 -1.52", "S -3.78 -2.21 2.18", "S -3.17 -1.78 -0.94", "Nb -3.42 1.97 -0.11", "S -1.92 0.75 1.57", "S -1.49 1.42 -1.72", "S -3.26 3.84 1.38", "S -3.48 3.86 -1.75", "Nb -0.02 -3.88 0.23", "Nb -1.79 -1.62 1.19", "S 0.33 -2.10 2.06", "S -0.22 -1.68 -0.99"]}, "run_times": ["relaxation with rev-vdW-DF2 in our DFT code (3 atoms): 11 s on 8 vCPUs (AMD EPYC).", "starting structures, relaxed by the learned potential PET-MAD-S 1.6 (48 atoms): 43 s on 4 vCPUs (AMD EPYC).", "rev-vdW-DF2 relaxations in our DFT code, with searches for lower electronic states, 10 runs (48 to 49 atoms): 61 to 247 s each on 16 vCPUs (AMD EPYC, Intel Xeon).", "a search for resting places and paths, by the learned potential PET-MAD-S 1.6 (49 atoms): 881 s on 8 vCPUs (AMD EPYC).", "rev-vdW-DF2 climbing elastic band in our DFT code, with a search for lower electronic states at its top, 6 runs (49 atoms): 197 to 892 s each on 16 vCPUs (AMD EPYC, Intel Xeon).", "single points in our DFT code, with searches for lower electronic states, by rev-vdW-DF2, r²SCAN+rVV10, RPBE, 5 runs (1 to 49 atoms): 67 to 1,656 s each on 16 vCPUs (AMD EPYC, Intel Xeon 6975P-C).", "single points in our DFT code, with searches for lower electronic states, by rev-vdW-DF2 (48 atoms): 67 s on 16 vCPUs (AMD EPYC).", "rev-vdW-DF2 relaxation of the solid metal in our DFT code (1 atoms): 9 s on 8 vCPUs (AMD EPYC)."]}